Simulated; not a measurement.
{"film": "amorphous In–Hf oxide (In:Hf = 5:1)", "defect": "one added H", "series": "Added H atoms in amorphous In–Hf oxide (In:Hf = 5:1), from site to site", "method": "Plane-wave PAW DFT in our DFT code, at the one k-point (¼, ¼, ¼) and at the film's own fixed lattice. r²SCAN found the structures, with the middle of a smooth cutoff at 330 eV in the searches and then at 540 eV. HSE06, DD-PBE0 and HISS are single points at those structures, at 510 eV. DD-PBE0 has 1/ε∞ = 0.243 of exact exchange, by the film's calculated ε∞, and HISS is a double range-separated hybrid. An even number of electrons was relaxed without spin, and then tested for a lower magnetic state in r²SCAN, but in the hybrids only at saddles with a narrow gap. \"HSE06, relaxed\" is no single point, but has each structure converged again in HSE06. At each charge DFT relaxed starting structures about the site, and for a full shell that stayed there a learned potential proposed more. The lowest form at the site was taken, which needn't be the lowest in the cell. Where hops were searched, it then settled, step by step, into any lower minimum that it reaches with its electrons kept, either over less than 0.2 eV or, if that minimum is no hop away, by a way no higher than its lowest hop. Values are for the settled form unless they say otherwise. H was searched throughout one sphere, of radius 3.5 Å about an O, so its forms lie at different places. At +1 it's a hydroxyl. At −1 it was searched as H⁻ on metal, and separately as a hydroxyl beside two electrons that metals trap within 4.2 Å of the H, and a level takes the lower of those in each method unless it says otherwise. That second search mostly began by drawing two metals together as the O between them made way, or by making room for a lone pair on any Sn, Sb or Ge. It had no learned potential, hops or settling, so how fast its form arises is unknown, and charge 0 wasn't started from it. A hop moves an O or H by over 1.5 Å to another site, or changes what an H is bonded to. It keeps any trapped electrons at every minimum and saddle on its way, and in r²SCAN has a barrier back of at least 0.15 eV. Its barrier is r²SCAN's highest saddle over the start, with no zero-point energy or correction for images. Where it has several, those within 0.1 eV of that one were tested too, and some lower ones, as where its prefactor is large. Its rate adds the waiting time over any of them that lengthens the wait by a quarter or more in some method. An untested one may still be the slowest. A rate is along that one way, and counts no time in any minimum but the start. A hop's end may fall further. A single hop may be undone, so these aren't the activation energies of diffusion. Climbing-image nudged elastic bands (NEBs) ran towards the likeliest neighbouring minima. A saddle was sought at each hump, and any that converged was relaxed down both sides, until saddles, or NEBs with no hump, joined the two ends, or a few rounds had run. The lowest hops found are given, with each sort of end in turn. Rates are from harmonic transition-state theory with quantum modes and no thermal expansion, times Skodje and Truhlar's tunnelling factor for a parabolic barrier. A prefactor is one saddle's rate divided by exp(−barrier/kT), so it includes the zero-point energy, which the barrier leaves out. Every method's rate has r²SCAN's prefactor, in which any other mode within 15 cm⁻¹ of zero counts as 15. The modes are the whole cell's, at the lower cutoff. Structures and charges are r²SCAN's. A metal counts as bonded to O and to H within 2.65 and 2.45 Å for In and 2.75 and 2.45 Å for Hf. A bond to O is broken or made if it passes that by 0.15 Å on both sides. Coordinates are in Å from the O, the vacant site, the H or the middle of two H.", "film's_making": "The film is modelled by 6 cubic and periodic cells of 155 atoms, with no surface and no hydrogen of their own. They're fully oxidised (In at +3, Hf at +4), so no cation dopes them, and they have no carriers. A learned potential cooled each from a melt, at 30 K/ps from 1,900 to 700 K, at no pressure. Its cations began mixed at random, and cells so small can't show whether they would separate. 5 more of this film's cells were dropped for beginning to crystallise. r²SCAN relaxed the cells to zero pressure, though a cube keeps a shear stress, mostly of 1 to 2 GPa, and aged them: it put a vacancy (neutral, and +2) or a proton at each O, or a hydride beside each metal atom, relaxed, undid that and relaxed again, and kept forms that were over 0.04 eV lower with no O–O or metal–metal bond. A wider search can still find lower ones. A sputtered or ALD film isn't made so, and its structure may differ.", "known_errors": "A random sample of defects was repeated, across some tens of amorphous oxides of In or Sn with various other cations. At the same structures, 55 r²SCAN barriers differed in VASP by 0.04 eV (root mean square; 5% of their mean). Against the RPA at the same structures, 227 barriers differed by 14% of their mean in r²SCAN, 8% in HSE06, 7% in DD-PBE0 and 18% in HISS (root mean squares). On average r²SCAN's were 7% lower, and HISS's 7% higher. The following tests are of the same methods in amorphous In–Ga–Zn oxides, and not in this film. At 34 sites r²SCAN's search was repeated with twice the effort and another seed. Of their 50 lowest barriers, 37 stayed within 0.05 eV. The rest moved by a median of 24%, and three several-fold, mostly as the defect began in another form. At the full cutoff and with opposite finite differences, 12 hops' r²SCAN prefactors moved by 0.08 of a decade (root mean square; 20%), but the harmonic approximation itself wasn't tested. Converged again in cells eight times as large, in r²SCAN at the lower cutoff, 61 barriers moved by 0.10 eV (root mean square; 12% of their mean), and most where the defect rearranges the film widely. Nine more had saddles whose filled level lay over r²SCAN's conduction edge or within 0.3 eV of it, and at least four of those ionised. Even with their electrons kept at the defect, the nine fell by 25% on average (17% in HSE06 at those structures), and two by over 75%. ", "lab_check": "Nothing that this method gives for defects in this film has been checked against measurements. Against six measured amorphous oxides with Sn or Mg, HSE06's gaps were on average 31% too narrow, and HISS's and DD-PBE0's 12 and 15% off (root mean squares). What follows is of the same method in oxides of In, Ga and Zn alone. We found no measurement of single hops in a film, or of H⁻'s, so only H⁺'s long-range diffusion was tested. For H⁺ in crystalline In₂O₃, HSE06's diffusivity at 450 °C was 6 times the measured one, within our bar of 30 times, but its activation energy was 44% (0.21 eV) too high, which misses our bar of 25%. In amorphous InGaZnO₄, HSE06's diffusivity (a geometric mean of eight cells) was off from four measured ones by a factor of 12 (from the logarithms' root mean square), within the bar of 30, being about 12 times too low at 100 °C and 19 times too high at 400. Its activation energy was 54% (0.44 eV) over the slope through those four, which misses the bar of 25%, and the other methods' were 46 to 68% over. The search was widened after the first comparison, in which HSE06 had a factor of 14 and 61%. The four are from one study, by way of a later paper's figure, of films rich in H whose ratio we took to be 1:1:1, and don't lie on one line: deuterium's slope up to 200 °C is 0.89 eV, and H's from 300 °C is 1.29. In crystalline ZnO, where we set no bar as measured slopes disagree, HSE06's diffusivity at 300 °C was about 85 times two measured ones, which traps may lower. Models of films' anneals and transistors' drift that were built on like calculations have missed their tests against measurements.", "cell": {"atoms": "In50 Hf10 O95", "side_Å": 12.62, "film's_density_g/cm³": 7.47}, "site": "cell 3, site 96, an O that was chosen at random, apart from its cell's others", "charges": [{"charge": "+1", "start": {"hydrogen_is": "a hydroxyl", "hydrogen": [{"nearest_O_Å": 1.0, "next_O_Å": 1.62, "between_those_O_Å": 2.6, "nearest_O's_metals": "In at 2.24 Å (5 O), In at 2.25 Å (6 O), In at 2.26 Å (6 O)", "Bader_charge_e": 0.63}]}, "search": "13 relaxations at neighbouring places, 30 NEBs and 36 saddles", "hops": [{"hop": "the proton moves to another O", "saddles_on_the_way": 1, "H_moves_Å": [1.58], "film's_change": {"furthest_move": "O by 0.70 Å", "move_over_0.5_Å": "2 O", "bonds_broken": "1 Hf–O", "bonds_made": "1 In–O"}, "saddle": {"its_unstable_mode_moves_most": "H", "hydrogen": [{"nearest_O_Å": 1.197, "next_O_Å": 1.25, "between_those_O_Å": 2.44, "nearest_O's_metals": "In at 2.15 Å (6 O), In at 2.19 Å (5 O), In at 2.22 Å (5 O)", "Bader_charge_e": 0.6}], "atoms_within_3.5_Å_of_the_moving_H_xyz": "H 0.00 0.00 0.00; O -0.31 0.97 0.62; O 0.57 -0.96 -0.57; O -1.83 -1.34 0.01; In 0.00 1.93 -1.36; Hf -0.18 -2.18 0.91; In 1.51 0.90 1.76; O 0.84 -1.12 2.49; O 1.86 2.24 -0.24; O -1.92 1.04 -1.97; O 1.23 0.78 -2.57; Hf 0.96 -1.31 -2.61; O 3.07 -0.18 0.51; In -1.57 1.71 2.26; Hf -2.63 -1.11 -1.73", "imaginary_wavenumber_cm⁻¹": 980}, "end": {"hydrogen_is": "a hydroxyl", "hydrogen": [{"nearest_O_Å": 0.985, "next_O_Å": 1.78, "between_those_O_Å": 2.73, "nearest_O's_metals": "Hf at 2.10 Å (6 O), Hf at 2.15 Å (6 O)", "Bader_charge_e": 0.59}]}, "end_over_the_start_eV": {"r²SCAN": 0.8, "HSE06": 0.79, "DD-PBE0": 0.79, "HISS": 0.79, "HSE06, relaxed": 0.79}, "barrier_eV": {"r²SCAN": 1.03, "HSE06": 1.05, "DD-PBE0": 1.06, "HISS": 1.11, "HSE06, relaxed": 1.06}, "barrier's_range_across_methods": {"eV": 0.09, "percent_of_their_mean": 8}, "zero-point_change_eV": -0.1, "rates": {"100 °C": {"prefactor_THz": 74.0, "log10_of_the_rate_per_second": {"r²SCAN": 0.0, "HSE06": -0.3, "DD-PBE0": -0.4, "HISS": -1.1, "HSE06, relaxed": -0.4}, "range_in_decades": 1.2, "H's_rate_over_D's": 4.3}, "250 °C": {"prefactor_THz": 24.0, "log10_of_the_rate_per_second": {"r²SCAN": 3.5, "HSE06": 3.2, "DD-PBE0": 3.2, "HISS": 2.7, "HSE06, relaxed": 3.2}, "range_in_decades": 0.8, "H's_rate_over_D's": 2.8}, "400 °C": {"prefactor_THz": 14.0, "log10_of_the_rate_per_second": {"r²SCAN": 5.5, "HSE06": 5.3, "DD-PBE0": 5.2, "HISS": 4.8, "HSE06, relaxed": 5.2}, "range_in_decades": 0.6, "H's_rate_over_D's": 2.2}}}, {"hop": "the proton moves to another O", "saddles_on_the_way": 1, "H_moves_Å": [2.29], "film's_change": {"furthest_move": "O by 0.44 Å", "bonds_made": "2 In–O"}, "saddle": {"its_unstable_mode_moves_most": "H", "hydrogen": [{"nearest_O_Å": 1.206, "next_O_Å": 1.32, "between_those_O_Å": 2.46, "nearest_O's_metals": "In at 2.17 Å (5 O), In at 2.21 Å (6 O), In at 2.25 Å (6 O)", "Bader_charge_e": 0.61}], "atoms_within_3.5_Å_of_the_moving_H_xyz": "H 0.00 0.00 0.00; O -1.06 -0.06 0.58; O 1.23 0.45 -0.17; In 0.27 1.45 1.59; O 0.52 -1.94 -1.40; In -1.69 -2.18 0.56; In 1.75 1.00 -2.18; O 0.34 -0.14 3.02; O -0.14 3.03 0.29; O 0.19 -2.88 1.13; O -0.08 0.28 -3.09; In -2.98 0.89 0.91; In 3.31 0.23 0.72; Hf 1.84 -2.87 -0.23; O -2.21 -2.25 -1.44; Hf -0.65 -1.85 -2.89", "imaginary_wavenumber_cm⁻¹": 1252}, "end": {"hydrogen_is": "a hydroxyl", "hydrogen": [{"nearest_O_Å": 0.972, "next_O_Å": 2.24, "between_those_O_Å": 2.78, "nearest_O's_metals": "In at 2.18 Å (5 O), In at 2.19 Å (6 O), In at 2.34 Å (6 O)", "Bader_charge_e": 0.58}]}, "end_over_the_start_eV": {"r²SCAN": 0.45, "HSE06": 0.44, "DD-PBE0": 0.44, "HISS": 0.44, "HSE06, relaxed": 0.39}, "barrier_eV": {"r²SCAN": 1.04, "HSE06": 1.13, "DD-PBE0": 1.14, "HISS": 1.28, "HSE06, relaxed": 1.14}, "barrier's_range_across_methods": {"eV": 0.24, "percent_of_their_mean": 21}, "zero-point_change_eV": -0.14, "rates": {"100 °C": {"prefactor_THz": 1900.0, "log10_of_the_rate_per_second": {"r²SCAN": 1.2, "HSE06": 0.0, "DD-PBE0": -0.1, "HISS": -2.0, "HSE06, relaxed": -0.1}, "range_in_decades": 3.2, "H's_rate_over_D's": 6.9}, "250 °C": {"prefactor_THz": 340.0, "log10_of_the_rate_per_second": {"r²SCAN": 4.5, "HSE06": 3.6, "DD-PBE0": 3.6, "HISS": 2.2, "HSE06, relaxed": 3.6}, "range_in_decades": 2.3, "H's_rate_over_D's": 3.3}, "400 °C": {"prefactor_THz": 160.0, "log10_of_the_rate_per_second": {"r²SCAN": 6.4, "HSE06": 5.7, "DD-PBE0": 5.7, "HISS": 4.6, "HSE06, relaxed": 5.7}, "range_in_decades": 1.8, "H's_rate_over_D's": 2.5}}}, {"hop": "the proton moves to another O", "saddles_on_the_way": 1, "H_moves_Å": [2.7], "film's_change": {"furthest_move": "In by 0.80 Å", "move_over_0.5_Å": "1 In and 1 O", "bonds_broken": "3 In–O", "bonds_made": "2 In–O"}, "saddle": {"its_unstable_mode_moves_most": "H", "hydrogen": [{"nearest_O_Å": 1.211, "next_O_Å": 1.25, "between_those_O_Å": 2.41, "nearest_O's_metals": "In at 2.15 Å (5 O), In at 2.17 Å (6 O), In at 2.19 Å (6 O)", "Bader_charge_e": 0.58}], "atoms_within_3.5_Å_of_the_moving_H_xyz": "H 0.00 0.00 0.00; O -0.20 1.05 -0.56; O 0.62 -0.82 0.72; In 1.80 1.18 0.31; Hf 0.06 -2.34 -0.63; O -1.25 -1.34 -1.74; In -1.50 1.77 1.01; O 0.52 2.00 1.96; O -1.59 -2.44 0.76; O -1.42 0.42 2.66; In 0.06 1.57 -2.63; O 1.37 -1.78 -2.11; O -3.04 0.47 0.47; In -0.83 -1.65 2.51; O 2.03 2.08 -1.69; O 3.27 -0.27 -0.95", "imaginary_wavenumber_cm⁻¹": 1062}, "end": {"hydrogen_is": "a hydroxyl", "hydrogen": [{"nearest_O_Å": 0.965, "next_O_Å": 2.29, "between_those_O_Å": 3.05, "nearest_O's_metals": "Hf at 2.23 Å (6 O), In at 2.36 Å (6 O), In at 2.58 Å (6 O)", "Bader_charge_e": 0.55}]}, "end_over_the_start_eV": {"r²SCAN": 0.63, "HSE06": 0.55, "DD-PBE0": 0.56, "HISS": 0.48, "HSE06, relaxed": 0.55}, "barrier_eV": {"r²SCAN": 1.09, "HSE06": 1.04, "DD-PBE0": 1.05, "HISS": 1.06, "HSE06, relaxed": 1.04}, "barrier's_range_across_methods": {"eV": 0.05, "percent_of_their_mean": 5}, "zero-point_change_eV": -0.09, "rates": {"100 °C": {"prefactor_THz": 780.0, "log10_of_the_rate_per_second": {"r²SCAN": 0.2, "HSE06": 0.9, "DD-PBE0": 0.7, "HISS": 0.6, "HSE06, relaxed": 0.9}, "range_in_decades": 0.7, "H's_rate_over_D's": 4.9}, "250 °C": {"prefactor_THz": 250.0, "log10_of_the_rate_per_second": {"r²SCAN": 3.9, "HSE06": 4.4, "DD-PBE0": 4.3, "HISS": 4.2, "HSE06, relaxed": 4.4}, "range_in_decades": 0.5, "H's_rate_over_D's": 2.9}, "400 °C": {"prefactor_THz": 140.0, "log10_of_the_rate_per_second": {"r²SCAN": 6.0, "HSE06": 6.4, "DD-PBE0": 6.3, "HISS": 6.2, "HSE06, relaxed": 6.4}, "range_in_decades": 0.4, "H's_rate_over_D's": 2.3}}}]}, {"charge": "−1", "start": {"hydrogen_is": "H on metal", "hydrogen": [{"nearest_O_Å": 2.314, "its_metals": "In at 1.76 Å (5 O), Hf at 2.00 Å (5 O)", "Bader_charge_e": -0.49}]}, "search": "41 relaxations at neighbouring places, 22 NEBs and 24 saddles", "ionising": "It can give electrons to the conduction band, as it becomes a hydroxyl. In r²SCAN the lowest such way found has its top 1.31 eV over the start. That is only an upper bound, and has no rate, since the band lies well over its true edge at this k-point.", "hops": [{"hop": "from H on metal to a hydroxyl", "saddles_on_the_way": 1, "H_moves_Å": [2.79], "film's_change": {"furthest_move": "O by 0.58 Å", "move_over_0.5_Å": "1 O", "bonds_broken": "1 In–O"}, "saddle": {"its_unstable_mode_moves_most": "H", "hydrogen": [{"nearest_O_Å": 1.368, "next_O_Å": 2.64, "between_those_O_Å": 2.71, "nearest_O's_metals": "In at 2.04 Å (6 O), In at 2.11 Å (6 O), Hf at 2.11 Å (6 O)", "its_metals": "In at 1.86 Å (4 O), Hf at 2.22 Å (6 O)", "Bader_charge_e": 0.01}], "atoms_within_3.5_Å_of_the_moving_H_xyz": "H 0.00 0.00 0.00; O -0.28 1.22 -0.54; In 0.54 -1.60 0.78; Hf -0.77 1.45 1.51; O 1.26 1.63 1.65; O 2.22 0.69 -1.32; O -1.41 -2.29 -0.38; O -2.59 1.05 0.55; In 1.47 2.41 -0.48; In -1.84 1.73 -1.76; In -1.17 -1.75 -2.49; In -3.11 -0.99 -0.03; O -2.58 -0.33 -1.99; O 1.86 -2.68 -0.54; O 2.64 -1.22 1.73; O -1.20 0.39 3.18", "imaginary_wavenumber_cm⁻¹": 852}, "end": {"hydrogen_is": "a hydroxyl", "hydrogen": [{"nearest_O_Å": 0.995, "next_O_Å": 1.64, "between_those_O_Å": 2.49, "nearest_O's_metals": "In at 2.11 Å (6 O), Hf at 2.17 Å (5 O), In at 2.28 Å (6 O)", "Bader_charge_e": 0.62}], "trapped_electrons": {"of_the_highest_filled_level": "In with 4 O has 31% (and gains 0.92 e), Hf with 5 O has 7% (and gains 0.09 e)", "closest_of_those_metals": "In–Hf at 3.17 Å, against 3.39 in the perfect film"}}, "end_over_the_start_eV": {"r²SCAN": 0.13, "HSE06": 0.06, "DD-PBE0": 0.06, "HISS": 0.26, "HSE06, relaxed": 0.04}, "barrier_eV": {"r²SCAN": 0.7, "HSE06": 0.7, "DD-PBE0": 0.7, "HISS": 0.87, "HSE06, relaxed": 0.69}, "barrier's_range_across_methods": {"eV": 0.18, "percent_of_their_mean": 24}, "zero-point_change_eV": -0.08, "rates": {"100 °C": {"prefactor_THz": 200.0, "log10_of_the_rate_per_second": {"r²SCAN": 4.9, "HSE06": 4.9, "DD-PBE0": 4.9, "HISS": 2.5, "HSE06, relaxed": 4.9}, "range_in_decades": 2.4, "H's_rate_over_D's": 2.6}, "250 °C": {"prefactor_THz": 94.0, "log10_of_the_rate_per_second": {"r²SCAN": 7.3, "HSE06": 7.3, "DD-PBE0": 7.3, "HISS": 5.6, "HSE06, relaxed": 7.3}, "range_in_decades": 1.7, "H's_rate_over_D's": 1.9}, "400 °C": {"prefactor_THz": 67.0, "log10_of_the_rate_per_second": {"r²SCAN": 8.6, "HSE06": 8.6, "DD-PBE0": 8.6, "HISS": 7.3, "HSE06, relaxed": 8.6}, "range_in_decades": 1.3, "H's_rate_over_D's": 1.7}}, "notes": ["At the end, in r²SCAN, the highest filled level lies over the conduction edge or within 0.3 eV of it, so in a larger cell the band may take its electrons."]}, {"hop": "H moves among the metals", "saddles_on_the_way": 3, "H_moves_Å": [3.71], "film's_change": {"furthest_move": "O by 1.09 Å", "move_over_0.5_Å": "12 O, 1 In and 1 Hf", "bonds_broken": "6 In–O and 2 Hf–O", "bonds_made": "5 In–O and 2 Hf–O"}, "saddle": {"its_unstable_mode_moves_most": "H", "hydrogen": [{"nearest_O_Å": 2.383, "its_metals": "In at 1.86 Å (5 O), In at 2.35 Å (5 O)", "Bader_charge_e": -0.45}], "atoms_within_3.5_Å_of_the_moving_H_xyz": "H 0.00 0.00 0.00; In 1.29 -0.18 1.32; In -2.00 -0.27 1.21; O -2.19 -0.08 -0.94; O 1.27 1.93 0.74; O -0.51 -1.59 1.83; In -0.83 0.41 -2.47; O 2.67 -1.04 0.00; O 0.98 -0.86 -2.79; O -0.35 2.54 -1.98; Hf 1.49 2.86 -1.00; In 2.84 -0.18 -1.94", "imaginary_wavenumber_cm⁻¹": 138}, "end": {"hydrogen_is": "H on metal", "hydrogen": [{"nearest_O_Å": 2.164, "its_metals": "In at 1.85 Å (5 O), In at 1.89 Å (5 O)", "Bader_charge_e": -0.4}]}, "end_over_the_start_eV": {"r²SCAN": 0.71, "HSE06": 0.84, "DD-PBE0": 0.84, "HISS": 1.07, "HSE06, relaxed": 0.86}, "barrier_eV": {"r²SCAN": 0.91, "HSE06": 1.09, "DD-PBE0": 1.07, "HISS": 1.38, "HSE06, relaxed": 1.08}, "barrier's_range_across_methods": {"eV": 0.47, "percent_of_their_mean": 43}, "zero-point_change_eV": -0.13, "other_saddles_that_slow_it": [{"over_r²SCAN's_highest_eV": {"r²SCAN": -0.04, "HSE06": -0.05, "DD-PBE0": -0.05, "HISS": -0.08}, "imaginary_wavenumber_cm⁻¹": 56, "zero-point_change_eV": -0.09, "prefactor_THz": {"100 °C": 540.0, "250 °C": 370.0, "400 °C": 320.0}}], "rates": {"100 °C": {"prefactor_THz": 3600.0, "log10_of_the_rate_per_second": {"r²SCAN": 2.9, "HSE06": 0.5, "DD-PBE0": 0.7, "HISS": -3.3, "HSE06, relaxed": 0.6}, "range_in_decades": 6.2, "H's_rate_over_D's": 1.3}, "250 °C": {"prefactor_THz": 2000.0, "log10_of_the_rate_per_second": {"r²SCAN": 6.1, "HSE06": 4.4, "DD-PBE0": 4.5, "HISS": 1.7, "HSE06, relaxed": 4.4}, "range_in_decades": 4.4, "H's_rate_over_D's": 1.2}, "400 °C": {"prefactor_THz": 1500.0, "log10_of_the_rate_per_second": {"r²SCAN": 7.9, "HSE06": 6.6, "DD-PBE0": 6.7, "HISS": 4.5, "HSE06, relaxed": 6.6}, "range_in_decades": 3.4, "H's_rate_over_D's": 1.1}}, "notes": ["Its prefactor is unusually large, as the modes are much softer at the saddle. The harmonic rate may be too high.", "Its rates, and H's over D's (in r²SCAN), count the other saddle given too, while the barrier and the prefactor beside them are those of r²SCAN's highest alone. A height over it is from single points at both saddles, as the search left them, with spin tested only at a narrow gap. Relaxed HSE06 takes HSE06's."]}]}], "note_on_the_runs": "A run of rough relaxations has up to four, with the time of all and the steps of the longest.", "run_times": ["rough r²SCAN relaxations of a search, in our DFT code, 16 runs (156 atoms): 134 to 1,467 s each on 4 vCPUs (AMD EPYC, Intel Xeon).", "rough r²SCAN bands, with their saddles and descents, in our DFT code, 52 runs (156 atoms): 253 to 7,835 s each on 4 vCPUs (AMD EPYC, AMD EPYC 9755, Intel Xeon).", "r²SCAN saddle search and single point, in our DFT code, 6 runs (156 atoms): 290 to 908 s each on 8 vCPUs (AMD EPYC, Intel Xeon).", "single points in HSE06, DD-PBE0, HISS, with the search for lower states, in our DFT code, 10 runs (156 atoms): 42 to 53 s each on one H100.", "HSE06 saddle search and single point, in our DFT code, 5 runs (156 atoms): 29 to 51 s each on one H100.", "r²SCAN relaxation and single point, in our DFT code, 5 runs (156 atoms): 248 to 610 s each on 8 vCPUs (AMD EPYC, AMD EPYC 9755, Intel Xeon).", "HSE06 relaxation and single point, in our DFT code, 5 runs (156 atoms): 23 to 29 s each on one H100.", "the whole cell's rough r²SCAN force constants, by finite differences, in our DFT code, 8 runs (156 atoms): 154 to 195 s each on one H100.", "single points in r²SCAN, HSE06, DD-PBE0, HISS, with the search for lower states, in our DFT code, 2 runs (156 atoms): 53 to 67 s each on one H100."]}